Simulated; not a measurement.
{"formula": "SrBSe3", "space_group": "P2_1/c", "property": "band gap", "method": {"name": "HSE06, without phonons or spin–orbit coupling, but for the values that name the coupling", "program": "dft", "known_error": "In our tests on 150 semiconductors to which it gave 1 to 4 eV, HSE06 missed the measured gap by 0.3 eV on average, and was up to about 1 eV too narrow in ionic ones."}, "notes": ["Coordinates of k are in the reciprocal axes of the conventional cell."], "structure": {"cell": {"a": 7.917, "b": 7.022, "c": 11.69, "beta": 129.23}, "sites": [["Sr", "4e", 0.2258, 0.2137, 0.1373], ["B", "4e", 0.3125, 0.7265, 0.4998], ["Se", "4e", 0.1405, 0.5207, 0.3669], ["Se", "4e", 0.2595, 0.6726, 0.1298], ["Se", "4e", 0.4307, 0.1631, 0.4762]], "relaxed_in": "r²SCAN+rVV10", "starting_structure": "a calculated one from the Alexandria database"}, "values": {"band_gap_eV": 1.97, "gap_type": "direct", "valence_top_at": "zone-boundary point k = (0.5, 0, 0)", "conduction_bottom_at": "zone-boundary point k = (0.5, 0, 0)", "least_direct_gap_eV": 1.97, "band_gap_with_spin_orbit_eV": 1.96}, "ground_state": {"method": "r²SCAN+rVV10", "program": "dft", "energy_above_hull_meV_per_atom": 80, "band_gap_eV": 1.44, "magnetic_order": "none"}, "notes_on_the_results": {"notes": ["The valence bands are as high at a point near k = (0.32, 0.11, −0.74), to within 0.01 eV.", "The gap with spin–orbit coupling is HSE06's, less the 0.01 eV that the coupling takes from the gap in r²SCAN on this structure."]}, "run_times": {"this_property": ["HSE06 single point with band energies (20 atoms, 36 k-points, bands at 8 k-points): 42 s on 32 vCPUs (Intel Xeon).", "r²SCAN single point (20 atoms, 24 k-points): 16 s on 4 vCPUs (Intel Xeon).", "r²SCAN single point (20 atoms, 80 k-points): 13 s on 16 vCPUs (AMD EPYC).", "r²SCAN single point with band energies, 3 runs (20 atoms, 24 k-points): from 10 s (bands at 27 k-points) to 20 s (bands at 71 k-points) on 16 vCPUs (AMD EPYC), summing to 43 s.", "r²SCAN+SOC single point with band energies (20 atoms, 24 k-points, with a search for the band edges over many further k-points): 32 s on 16 vCPUs (AMD EPYC).", "Together these used 47 vCPU-minutes.", "Of these, the runs added for a study of the band edges with spin–orbit coupling (methods run: r²SCAN, r²SCAN+SOC) used 25 vCPU-minutes.", "A calculation may also rest on runs that weren't added for it."]}}